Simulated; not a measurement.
{"series": "Permittivity and gap: perovskite SrTiO₃ with 2 M for Ti in 8 formula units, with its cations in a quasi-random order, stress-free", "what_changes": "M", "about": "These values are gathered from the members' own records, and the series may have further members that aren't given here. A pair of members is compared in the methods that have both. The methods disagree on it if two put it in opposite orders, each by more than any stated margin, and it's otherwise too close to tell if one is within that margin. Signs are counted likewise. A percentage is null where the mean size is within the margin. Agreement between methods doesn't show that they're right.", "quantities": [{"quantity": "1000 over the mean static permittivity"}, {"quantity": "the permittivity between fields of ±1 MV/cm along the most polarisable axis", "methods_and_checks": ["DFT in VASP at 0 K, in small ordered cells, from structures that the learned potential PET-MAD proposed. Each functional has its own relaxations. Of the checks against measurements that bear on such cells, r²SCAN+rVV10 passed none and missed 1, as the members' records say. A doped cell is one arrangement in one shape of cell, either of which can decide the sign of a change."], "agreement": {"margin": 5.0, "all methods": {"on_each_pair's_order": {"agree": 3, "disagree": 0}}}}, {"quantity": "the gap, in eV", "methods_and_checks": ["DFT in VASP at 0 K, in small ordered cells, from structures that the learned potential PET-MAD proposed. Each functional has its own relaxations, but for the hybrids and any G₀W₀, which are on the r²SCAN+rVV10 structures. Of the checks against measurements that bear on such cells, HSE06 passed 1 and missed none, as the members' records say. A doped cell is one arrangement in one shape of cell, either of which can decide the sign of a change."], "agreement": {"margin": 0.02, "all methods": {"on_each_pair's_order": {"agree": 2, "disagree": 0, "too_close_to_tell": 1}}}}]}